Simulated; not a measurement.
{"formula": "V2IrSi", "space_group": "Immm", "property": "Bader charges", "method": {"name": "r²SCAN, with Bader's analysis of the density", "program": "our DFT code", "known_error": "In our tests on over 100 crystals, our DFT code's and VASP's mean charges of an element differed by 0.01 e in the median, and by about 0.3 e at most, in perchlorates, where our DFT code's match a calculation with all the electrons."}, "notes": ["A Bader charge is not an oxidation state: in a salt it's usually smaller, and in an alloy it also counts how the atoms share the space.", "Our own script averages the atoms' charges, and gives any maximum of the density on a bond between two like atoms of a non-metal or metalloid to those atoms.", "Electrons between the atoms, as in an electride, count as an atom's unless the density has a maximum there.", "The values leave out spin–orbit coupling."], "structure": {"cell": {"a": 3.013, "b": 4.006, "c": 8.508}, "sites": [["V", "4i", 0, 0, 0.2523], ["Ir", "2b", 0, 0.5, 0.5], ["Si", "2d", 0.5, 0, 0.5]], "relaxed_in": "r²SCAN", "starting_structure": "a calculated one from the Alexandria database"}, "values": {"mean_charges_e": {"V": 0.79, "Ir": -1.77, "Si": 0.19}, "mean_basin_volumes_Å3": {"V": 10.0, "Ir": 19.4, "Si": 11.9}}, "ground_state": {"method": "r²SCAN", "program": "our DFT code", "energy_above_hull_meV_per_atom": 100, "magnetic_order": "none"}, "run_times": {"this_property": ["Our DFT code, r²SCAN single point with Bader charges (4 atoms, 4,320 k-points): 31 s on 4 vCPUs (AMD EPYC)."]}}